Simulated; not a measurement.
{"formula": "Hf2PdSi2", "space_group": "C2/m", "property": "relaxed structure and formation energy", "method": {"name": "r²SCAN", "program": "dft", "known_error": "On alloys and other crystals with few anions or none in our tests, it missed measured formation enthalpies by 0.05 eV per atom and volumes by 1.5% on average. Its competing phases and elements may have used any of our builds. Put on one zero, their energies agreed within 0.13 meV per atom in nine of ten, but about one magnetic run in fifty ended in another state."}, "notes": ["A learned potential took the relaxation's first steps, and DFT finished it. No distortion of lower symmetry was looked for, except any that an order of spins or orbitals brings, so the crystal may be unstable against one.", "The values with spin–orbit coupling rest on a further run, with no atom moved. All the others leave it out.", "The hull is built from a list of measured and predicted phases of these elements, in the same method. Most of those were relaxed by a learned potential and then loosely by DFT, which in a few left the potential's cell as it was.", "In our tests the cohesive energies of 22 transition metals missed by 0.4 eV per atom on average, and a compound carries its elements' errors in proportion.", "The states at the Fermi level are averaged over about 0.1 eV.", "A label such as Hf1 counts that element's sites, in the structure's order.", "The formation energy is relative to hcp Hf, fcc Pd (ferromagnetic in r²SCAN, unlike the real metal; the moments lower that metal by about 10 meV per Pd atom) and diamond Si.", "Our list of phases has no other structure of this formula, so none was compared."], "values": {"formation_energy_eV_per_atom": -0.889, "energy_above_hull_meV_per_atom": 41, "cohesive_energy_eV_per_atom": 6.12, "band_gap_eV": 0.0, "states_at_fermi_level_per_eV_per_atom": 0.39, "unenhanced_sommerfeld_coefficient_mJ_per_K2_per_mol_of_atoms": 0.91, "density_g_per_cm3": 10.42, "volume_Å3_per_atom": 16.56, "magnetic_order": "none", "formation_energy_with_spin_orbit_eV_per_atom": -0.888, "band_gap_with_spin_orbit_eV": 0.0, "states_at_fermi_level_with_spin_orbit_per_eV_per_atom": 0.39, "dimensions_of_bonding": 3, "is_polar": false, "nearest_neighbours_Å": {"Si–Si": 2.33, "Pd–Si": 2.39, "Hf–Si": 2.7}, "neighbours": {"Hf1": "6 Si (2 at 2.70, 2 at 2.77 and 2 at 2.89 Å), 4 Pd (2 at 2.92, 1 at 2.99 and 1 at 3.10 Å) and 5 Hf at 3.36 to 3.53 Å [1 more Si at 3.52 Å]", "Hf2": "6 Si at 2.74 to 2.98 Å, 2 Pd at 3.08 Å and 7 Hf at 3.30 to 3.53 Å", "Pd": "4 Si (2 at 2.39, 1 at 2.48 and 1 at 2.49 Å), 6 Hf at 2.92 to 3.10 Å and 2 Pd at 3.05 Å", "Si1": "1 Si at 2.33 Å, 3 Pd (2 at 2.39 and 1 at 2.49 Å) and 5 Hf (2 at 2.77, 1 at 2.78 and 2 at 2.89 Å)", "Si2": "1 Si at 2.40 Å, 1 Pd at 2.48 Å and 7 Hf at 2.70 to 2.98 Å"}, "lowest_mixture_of_other_formulas": [{"formula": "HfPdSi", "space_group": "Pnma", "share_of_atoms": 0.6, "formation_energy_eV_per_atom": -0.979, "structure_is_from": "the Materials Project"}, {"formula": "HfSi", "space_group": "Pnma", "share_of_atoms": 0.4, "formation_energy_eV_per_atom": -0.857, "structure_is_from": "the Materials Project"}], "energy_above_that_mixture_meV_per_atom": 41}, "structure": {"cell": {"a": 10.195, "b": 3.911, "c": 9.43, "beta": 118.28}, "sites": [["Hf", "4i", 0.0125, 0, 0.1849], ["Hf", "4i", 0.191, 0, 0.5993], ["Pd", "4i", 0.282, 0, 0.1365], ["Si", "4i", 0.3701, 0, 0.931], ["Si", "4i", 0.4766, 0, 0.6131]], "relaxed_in": "r²SCAN", "before_relaxation": {"source": "a calculated one from the Alexandria database", "space_group": "C2/m", "cell": {"a": 10.225, "b": 3.936, "c": 9.46, "beta": 118.12}, "sites": [["Hf", "4i", 0.0125, 0, 0.1852], ["Hf", "4i", 0.1909, 0, 0.5996], ["Pd", "4i", 0.2826, 0, 0.1381], ["Si", "4i", 0.3703, 0, 0.9309], ["Si", "4i", 0.4746, 0, 0.6122]]}}, "notes_on_the_results": {"notes": ["No lower state came from starting with parallel spins."]}, "run_times": {"relaxation_and_ground_state": ["The learned potential PET-MAD, first guess at the structure, which DFT may not use (10 atoms): 19 s on 4 vCPUs (Intel Xeon).", "r²SCAN single point, 2 runs (10 atoms): 9 s (225 k-points, light settings) and 19 s (72 k-points, spin-polarised) on 4 vCPUs.", "r²SCAN single point, 3 runs (10 atoms): from 8 s (225 k-points, spin-polarised, light settings) to 14 s (540 k-points) on 16 vCPUs (Intel Xeon), summing to 34 s.", "r²SCAN relaxation (10 atoms, 240 k-points, 6 steps): 15 s on 16 vCPUs (Intel Xeon).", "r²SCAN single point with band energies (10 atoms, 288 k-points, bands at 348 k-points): 24 s on 16 vCPUs (Intel Xeon).", "r²SCAN single point with density of states (10 atoms, 135 k-points, 1,080-point k-mesh for the density of states): 34 s on 16 vCPUs (Intel Xeon).", "r²SCAN+SOC single point with density of states (10 atoms, 135 k-points, 1,080-point k-mesh for the density of states): 51 s on 16 vCPUs (Intel Xeon).", "Together these used 45 vCPU-minutes."]}}